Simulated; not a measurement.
{"formula": "CaGa2O4", "space_group": "P2_1/c", "property": "point defect", "of": {"defect": "F on O's site", "site": ["O", "4e", 0.029, 0.5285, 0.825]}, "method": {"name": "HSE06 supercell at one k-point, with the atoms held where r²SCAN left them after a search in PBEsol, and corrected for its size", "program": "VASP 6.6.1, with our DFT code for the band gap and the permittivities, and pydefect 0.10.1 for the correction", "known_error": "Twenty donors' levels were 0.13 eV from measured ones on average, but the eight deeper than 0.1 eV were 0.3 off and the worst 1.2."}, "notes": ["Only the nearest neighbours are listed, so longer bonds may be left out.", "The remaining notes are on the crystal's structure and ground state.", "The gap in r²SCAN is typically 20 to 30% too narrow, by our tests."], "caution": "Some of these results are doubtful; see the notes after them.", "structure": {"cell": {"a": 7.967, "b": 8.807, "c": 10.588, "beta": 94.86}, "sites": [["Ca", "4e", -0.0009, 0.2127, 0.1297], ["Ca", "4e", 0.4615, 0.236, 0.1468], ["Ga", "4e", 0.1749, 0.554, 0.1392], ["Ga", "4e", 0.2356, 0.059, 0.3698], ["Ga", "4e", 0.2898, 0.6096, 0.6177], ["Ga", "4e", 0.3011, 0.0951, 0.8907], ["O", "4e", 0.029, 0.5285, 0.825], ["O", "4e", 0.1362, 0.7426, 0.0702], ["O", "4e", 0.2085, 0.0703, 0.044], ["O", "4e", 0.2317, 0.2454, 0.2856], ["O", "4e", 0.2753, 0.0848, 0.5411], ["O", "4e", 0.2752, 0.587, 0.303], ["O", "4e", 0.3723, 0.5633, 0.7819], ["O", "4e", 0.4871, 0.6639, 0.5525]], "relaxed_in": "r²SCAN", "starting_structure": "a measured one from the Crystallography Open Database"}, "values": {"host_band_gap_eV": 4.88, "stable_charges": null, "transition_levels": [{"charges": "+1/-1", "above_valence_band_eV": null, "below_conduction_band_eV": null}]}, "ground_state": {"method": "r²SCAN", "program": "our DFT code", "energy_above_hull_meV_per_atom": 1, "magnetic_order": "none"}, "notes_on_the_results": {"notes": ["Charges from +1 to −1 were calculated, in a supercell of 112 atoms whose images lie 11.9 Å apart. There, at one mean-value k-point, away from Γ, VASP relaxed 15 defect structures with PBEsol, and then, with r²SCAN, the best at each charge that the defect held. A relaxation stops, often at its first step in the second functional, once it is predicted to gain under 4 meV more in the first or 8 meV in the second, and that gain is counted. One that runs out of steps may have up to 50 meV left. The size correction (after Kumagai and Oba) uses a static permittivity of 9.2 to 11.5 by axis. Of three sites it is on the one that is lowest at a charge of +1, by 0.02 and 0.21 eV in PBEsol. Its other charges were started only there, and on another site its levels may differ. Of the eight sites that O has, only three were calculated.", "VASP then ran HSE06 on three of the defect's structures and on the perfect cell, with the atoms held. Those are the states that were stable in r²SCAN or might become so, and the hybrid hasn't tested any other charge. The valence-band top is the perfect cell's highest level, moved by r²SCAN's step from its k-point to the true top, and the gap of 4.9 eV is HSE06's by our DFT code.", "As the Fermi level rises through the gap, the defect's charge seems to go from +1 to −1. (+1/−1) isn't settled: at a charge of 0, the study in r²SCAN, with self-interaction taken out, traps its electron, and the hybrid binds it less than that study does, and by under 0.6 eV if at all, on a structure from that study. Whatever that state's energy, the charges +1 and −1 cross 4.29 eV above the valence-band top and 0.60 eV below the conduction-band bottom, so the donor level is at least that deep. The charge of −1 may not be stable at all, since the state at a charge of 0 may lie lower.", "Counting from the valence-band top, the study from r²SCAN's energies, in the same gap, has (+1/−1) at 4.11 eV.", "At a charge of +1, it has 2 Ga at 1.99 Å and 1 Ca at 2.49 Å, where O had 2 Ga at 1.85 Å and 1 Ca at 2.34 Å. At a charge of −1, it has 4 Ga at 2.15 to 2.72 Å, 2 O at 2.62 Å and 2 Ca at 2.69 to 2.73 Å, where O had 2 Ga at 1.85 Å and 1 Ca at 2.34 Å, and lies 1.6 Å off the site.", "These further numbers aren't settled. A state at a charge of 0 isn't counted, since a carrier is bound less than in r²SCAN with its self-interaction taken out. If it is counted, then by HSE06's own states, at +1, 0 and −1, the metastable (+1/0) lies 0.02 eV below the conduction-band bottom.", "HSE06 often makes so wide a gap too narrow, by a few tenths of an eV or, in the widest, by over 2 eV, so levels may lie further from one edge or both than is given, and one just inside the true gap may be missed.", "Another form of this crystal is 3 meV per atom lower, so this one may be unstable to a distortion that this supercell can't hold."]}, "run_times": {"this_property": ["Our DFT code, r²SCAN single point (56 atoms, 18 k-points): 14 s on 16 vCPUs (AMD EPYC).", "Our DFT code, HSE06 single point (56 atoms, 8 k-points): 2.6 min on 32 vCPUs (AMD EPYC).", "Our DFT code, r²SCAN single point with band energies (56 atoms, 36 k-points, bands at 4 k-points): 22 s on 16 vCPUs (AMD EPYC).", "Our DFT code, r²SCAN DFPT Γ-point phonons, permittivity and Born charges with their ground state (56 atoms, 18 k-points, further k-points of its own for the field's response): 12 min on 16 vCPUs (AMD EPYC).", "pydefect, finite-size charge corrections, 19 runs: 2 to 3 s each on 4 vCPUs (AMD EPYC), summing to 50 s.", "Its runs, timed or not, include those on the perfect crystal, and the semilocal search for the defect's structures."]}}